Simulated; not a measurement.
{"series": "A free film of polar orthorhombic (Pca2₁) ZrO2 with (001) faces, 6 layers of cations thick, at its crystal's own lattice, with n × (H2O taken up) on each face of the cell, with 1 × (H⁺ taken off on the polarisation's positive face and H⁺ added on its negative one) in the cell", "what_changes": "the number n", "about": "These values are gathered from the members' own records, and the series may have further members that aren't given here. A pair of members is compared in the methods that have both. The methods disagree on it if two put it in opposite orders, each by more than any stated margin, and it's otherwise too close to tell if one is within that margin. Signs are counted likewise. A percentage is null where the mean size is within the margin. Agreement between methods doesn't show that they're right.", "quantities": [{"quantity": "the mean surface energy of its two faces, against free H2O at 0 K, in J/m²", "methods_and_checks": ["Single points, in VASP unless another code is named, on r²SCAN+rVV10 structures that the learned potential PET-MAD searched, at 0 K with static nuclei. One-shot HSE06 is HSE06's energy and levels on r²SCAN+rVV10's orbitals, without self-consistency. It hasn't been checked against measurements. A search with twice the effort, from another seed, found a lower form, by over 0.02 J/m², in 3 of 34 films with an ending or moved ions that keep their phase. The largest gain was 0.09 J/m², or 8% of their mean surface energy. The records give the forms so found, but a film with no such start may have missed as much."], "members": [{"member": "n = 1", "r²SCAN+rVV10": 0.827, "r²SCAN": 0.689, "PBEsol": 0.633, "LDA": 0.616, "one-shot HSE06": 0.682, "HSE06": 0.679}, {"member": "n = 2", "r²SCAN+rVV10": -0.195, "r²SCAN": -0.23, "PBEsol": -0.288, "LDA": -0.607, "one-shot HSE06": -0.101, "HSE06": -0.106}, {"member": "n = 3", "note": "Some of its molecules are on no cation, and its levels depend on how those are turned, so they aren't compared.", "r²SCAN+rVV10": -0.571, "r²SCAN": -0.551, "PBEsol": -0.639, "LDA": -1.103, "one-shot HSE06": -0.364, "HSE06": -0.372}, {"member": "n = 4", "note": "Some of its molecules are on no cation, and its levels depend on how those are turned, so they aren't compared.", "r²SCAN+rVV10": -1.06, "r²SCAN": -0.972, "PBEsol": -1.1, "LDA": -1.749, "one-shot HSE06": -0.708, "HSE06": -0.721}], "agreement": {"margin": 0.02, "all methods": {"on_each_member's_sign": {"agree": 4, "disagree": 0}, "on_each_pair's_order": {"agree": 6, "disagree": 0}}, "r²SCAN against r²SCAN+rVV10": {"on_each_member's_sign": {"agree": 4, "disagree": 0}, "on_each_pair's_order": {"agree": 6, "disagree": 0}, "mean_difference": -0.0163, "mean_absolute_difference_as_percent_of_the_mean_size": 10.6, "mean_absolute_difference_in_changes_between_members_as_percent_of_their_mean_size": 12.1}, "PBEsol against r²SCAN+rVV10": {"on_each_member's_sign": {"agree": 4, "disagree": 0}, "on_each_pair's_order": {"agree": 6, "disagree": 0}, "mean_difference": -0.0988, "mean_absolute_difference_as_percent_of_the_mean_size": 14.9, "mean_absolute_difference_in_changes_between_members_as_percent_of_their_mean_size": 8.1}, "LDA against r²SCAN+rVV10": {"on_each_member's_sign": {"agree": 4, "disagree": 0}, "on_each_pair's_order": {"agree": 6, "disagree": 0}, "mean_difference": -0.461, "mean_absolute_difference_as_percent_of_the_mean_size": 69.5, "mean_absolute_difference_in_changes_between_members_as_percent_of_their_mean_size": 25.7}, "one-shot HSE06 against r²SCAN+rVV10": {"on_each_member's_sign": {"agree": 4, "disagree": 0}, "on_each_pair's_order": {"agree": 6, "disagree": 0}, "mean_difference": 0.127, "mean_absolute_difference_as_percent_of_the_mean_size": 30.1, "mean_absolute_difference_in_changes_between_members_as_percent_of_their_mean_size": 26.6}, "HSE06 against r²SCAN+rVV10": {"on_each_member's_sign": {"agree": 4, "disagree": 0}, "on_each_pair's_order": {"agree": 6, "disagree": 0}, "mean_difference": 0.12, "mean_absolute_difference_as_percent_of_the_mean_size": 29.2, "mean_absolute_difference_in_changes_between_members_as_percent_of_their_mean_size": 26.0}}}, {"quantity": "the film's energy over the compound's usual crystal, against free H2O at 0 K, in meV per cation", "methods_and_checks": ["Single points, in VASP unless another code is named, on r²SCAN+rVV10 structures that the learned potential PET-MAD searched, at 0 K with static nuclei. One-shot HSE06 is HSE06's energy and levels on r²SCAN+rVV10's orbitals, without self-consistency. It hasn't been checked against measurements. A search with twice the effort, from another seed, found a lower form, by over 0.02 J/m², in 3 of 34 films with an ending or moved ions that keep their phase. The largest gain was 0.09 J/m², or 8% of their mean surface energy. The records give the forms so found, but a film with no such start may have missed as much."], "members": [{"member": "n = 1", "r²SCAN+rVV10": 264.3, "r²SCAN": 241.3, "PBEsol": 228.0, "LDA": 211.0, "one-shot HSE06": 251.8, "HSE06": 251.2}, {"member": "n = 2", "r²SCAN+rVV10": -19.3, "r²SCAN": -13.8, "PBEsol": -27.8, "LDA": -128.5, "one-shot HSE06": 34.4, "HSE06": 33.3}, {"member": "n = 3", "note": "Some of its molecules are on no cation, and its levels depend on how those are turned, so they aren't compared.", "r²SCAN+rVV10": -123.9, "r²SCAN": -103.0, "PBEsol": -125.3, "LDA": -266.2, "one-shot HSE06": -38.8, "HSE06": -40.7}, {"member": "n = 4", "note": "Some of its molecules are on no cation, and its levels depend on how those are turned, so they aren't compared.", "r²SCAN+rVV10": -259.5, "r²SCAN": -219.9, "PBEsol": -253.2, "LDA": -445.6, "one-shot HSE06": -134.2, "HSE06": -137.5}], "agreement": {"margin": 3.0, "all methods": {"on_each_member's_sign": {"agree": 3, "disagree": 1}, "on_each_pair's_order": {"agree": 6, "disagree": 0}}, "r²SCAN against r²SCAN+rVV10": {"on_each_member's_sign": {"agree": 4, "disagree": 0}, "on_each_pair's_order": {"agree": 6, "disagree": 0}, "mean_difference": 10.8, "mean_absolute_difference_as_percent_of_the_mean_size": 13.3, "mean_absolute_difference_in_changes_between_members_as_percent_of_their_mean_size": 12.1}, "PBEsol against r²SCAN+rVV10": {"on_each_member's_sign": {"agree": 4, "disagree": 0}, "on_each_pair's_order": {"agree": 6, "disagree": 0}, "mean_difference": -9.97, "mean_absolute_difference_as_percent_of_the_mean_size": 7.9, "mean_absolute_difference_in_changes_between_members_as_percent_of_their_mean_size": 8.0}, "LDA against r²SCAN+rVV10": {"on_each_member's_sign": {"agree": 4, "disagree": 0}, "on_each_pair's_order": {"agree": 6, "disagree": 0}, "mean_difference": -123.0, "mean_absolute_difference_as_percent_of_the_mean_size": 73.6, "mean_absolute_difference_in_changes_between_members_as_percent_of_their_mean_size": 25.7}, "one-shot HSE06 against r²SCAN+rVV10": {"on_each_member's_sign": {"agree": 3, "disagree": 1}, "on_each_pair's_order": {"agree": 6, "disagree": 0}, "mean_difference": 62.9, "mean_absolute_difference_as_percent_of_the_mean_size": 41.5, "mean_absolute_difference_in_changes_between_members_as_percent_of_their_mean_size": 26.5}, "HSE06 against r²SCAN+rVV10": {"on_each_member's_sign": {"agree": 3, "disagree": 1}, "on_each_pair's_order": {"agree": 6, "disagree": 0}, "mean_difference": 61.2, "mean_absolute_difference_as_percent_of_the_mean_size": 40.6, "mean_absolute_difference_in_changes_between_members_as_percent_of_their_mean_size": 26.0}}}, {"quantity": "the film's gap, in eV", "methods_and_checks": ["Single points, in VASP unless another code is named, on r²SCAN+rVV10 structures that the learned potential PET-MAD searched, at 0 K with static nuclei. One-shot HSE06 is HSE06's energy and levels on r²SCAN+rVV10's orbitals, without self-consistency. The crystals' ionisation energies in HSE06, one-shot or self-consistent, against 9 from photoemission on oxides and GaN: 7% off on average (our mark is 10%), and 3 are too large in size; the changes between them are 71% off (mark 50%), and 24 of 27 go the right way. This missed our marks. A search with twice the effort, from another seed, found a lower form, by over 0.02 J/m², in 3 of 34 films with an ending or moved ions that keep their phase. The largest gain was 0.09 J/m², or 8% of their mean surface energy. The records give the forms so found, but a film with no such start may have missed as much. With hydrogen on the faces, the levels depend on which of several nearly tied arrangements is lowest. In 33 of our first 94 watered films with several forms, those within 0.1 eV of each other differed by over 0.5 eV in the vacuum's step, and by up to 1.9 eV, or 30% of an ionisation energy. One-shot gaps are wider than self-consistent ones by 10% in TiO2, 32% in CeO2, and within 5% of them in our other compounds that had both."], "members": [{"member": "n = 1", "r²SCAN+rVV10": 4.02, "one-shot HSE06": 5.26, "HSE06": 5.22}, {"member": "n = 2", "r²SCAN+rVV10": 4.32, "one-shot HSE06": 5.56, "HSE06": 5.38}, {"member": "n = 3", "note": "Some of its molecules are on no cation, and its levels depend on how those are turned, so they aren't compared."}, {"member": "n = 4", "note": "Some of its molecules are on no cation, and its levels depend on how those are turned, so they aren't compared."}], "agreement": {"margin": 0.05, "all methods": {"on_each_member's_sign": {"agree": 2, "disagree": 0}, "on_each_pair's_order": {"agree": 1, "disagree": 0}}, "one-shot HSE06 against r²SCAN+rVV10": {"on_each_member's_sign": {"agree": 2, "disagree": 0}, "on_each_pair's_order": {"agree": 1, "disagree": 0}, "mean_difference": 1.24, "mean_absolute_difference_as_percent_of_the_mean_size": 29.7, "mean_absolute_difference_in_changes_between_members_as_percent_of_their_mean_size": 0.0}, "HSE06 against r²SCAN+rVV10": {"on_each_member's_sign": {"agree": 2, "disagree": 0}, "on_each_pair's_order": {"agree": 1, "disagree": 0}, "mean_difference": 1.13, "mean_absolute_difference_as_percent_of_the_mean_size": 27.1, "mean_absolute_difference_in_changes_between_members_as_percent_of_their_mean_size": 46.7}}}, {"quantity": "the crystal's ionisation energy through the film's faces, as their mean, in eV", "methods_and_checks": ["Single points, in VASP unless another code is named, on r²SCAN+rVV10 structures that the learned potential PET-MAD searched, at 0 K with static nuclei. One-shot HSE06 is HSE06's energy and levels on r²SCAN+rVV10's orbitals, without self-consistency. The crystals' ionisation energies in HSE06, one-shot or self-consistent, against 9 from photoemission on oxides and GaN: 7% off on average (our mark is 10%), and 3 are too large in size; the changes between them are 71% off (mark 50%), and 24 of 27 go the right way. This missed our marks. A search with twice the effort, from another seed, found a lower form, by over 0.02 J/m², in 3 of 34 films with an ending or moved ions that keep their phase. The largest gain was 0.09 J/m², or 8% of their mean surface energy. The records give the forms so found, but a film with no such start may have missed as much. With hydrogen on the faces, the levels depend on which of several nearly tied arrangements is lowest. In 33 of our first 94 watered films with several forms, those within 0.1 eV of each other differed by over 0.5 eV in the vacuum's step, and by up to 1.9 eV, or 30% of an ionisation energy. One-shot gaps are wider than self-consistent ones by 10% in TiO2, 32% in CeO2, and within 5% of them in our other compounds that had both."], "members": [{"member": "n = 1", "r²SCAN+rVV10": 6.3, "one-shot HSE06": 7.05, "HSE06": 7.02}, {"member": "n = 2", "r²SCAN+rVV10": 5.78, "one-shot HSE06": 6.53, "HSE06": 6.5}, {"member": "n = 3", "note": "Some of its molecules are on no cation, and its levels depend on how those are turned, so they aren't compared."}, {"member": "n = 4", "note": "Some of its molecules are on no cation, and its levels depend on how those are turned, so they aren't compared."}], "agreement": {"margin": 0.05, "all methods": {"on_each_member's_sign": {"agree": 2, "disagree": 0}, "on_each_pair's_order": {"agree": 1, "disagree": 0}}, "one-shot HSE06 against r²SCAN+rVV10": {"on_each_member's_sign": {"agree": 2, "disagree": 0}, "on_each_pair's_order": {"agree": 1, "disagree": 0}, "mean_difference": 0.75, "mean_absolute_difference_as_percent_of_the_mean_size": 12.4, "mean_absolute_difference_in_changes_between_members_as_percent_of_their_mean_size": 0.0}, "HSE06 against r²SCAN+rVV10": {"on_each_member's_sign": {"agree": 2, "disagree": 0}, "on_each_pair's_order": {"agree": 1, "disagree": 0}, "mean_difference": 0.72, "mean_absolute_difference_as_percent_of_the_mean_size": 11.9, "mean_absolute_difference_in_changes_between_members_as_percent_of_their_mean_size": 0.0}}}, {"quantity": "the mean surface stress, in N/m", "methods_and_checks": ["Single points, in VASP unless another code is named, on r²SCAN+rVV10 structures that the learned potential PET-MAD searched, at 0 K with static nuclei. One-shot HSE06 is HSE06's energy and levels on r²SCAN+rVV10's orbitals, without self-consistency. It hasn't been checked against measurements. A search with twice the effort, from another seed, found a lower form, by over 0.02 J/m², in 3 of 34 films with an ending or moved ions that keep their phase. The largest gain was 0.09 J/m², or 8% of their mean surface energy. The records give the forms so found, but a film with no such start may have missed as much."], "members": [{"member": "n = 1", "r²SCAN+rVV10": 0.35}, {"member": "n = 2", "r²SCAN+rVV10": -0.48}, {"member": "n = 3", "note": "Some of its molecules are on no cation, and its levels depend on how those are turned, so they aren't compared.", "r²SCAN+rVV10": -0.61}, {"member": "n = 4", "note": "Some of its molecules are on no cation, and its levels depend on how those are turned, so they aren't compared.", "r²SCAN+rVV10": -0.3}]}, {"quantity": "the vacuum's level beside the polarisation's negative face, over that beside its positive one, in eV", "methods_and_checks": ["Single points, in VASP unless another code is named, on r²SCAN+rVV10 structures that the learned potential PET-MAD searched, at 0 K with static nuclei. One-shot HSE06 is HSE06's energy and levels on r²SCAN+rVV10's orbitals, without self-consistency. It hasn't been checked against measurements. A search with twice the effort, from another seed, found a lower form, by over 0.02 J/m², in 3 of 34 films with an ending or moved ions that keep their phase. The largest gain was 0.09 J/m², or 8% of their mean surface energy. The records give the forms so found, but a film with no such start may have missed as much. With hydrogen on the faces, the levels depend on which of several nearly tied arrangements is lowest. In 33 of our first 94 watered films with several forms, those within 0.1 eV of each other differed by over 0.5 eV in the vacuum's step, and by up to 1.9 eV, or 30% of an ionisation energy."], "members": [{"member": "n = 1", "r²SCAN+rVV10": -0.96, "r²SCAN": -0.95, "PBEsol": -0.99, "LDA": -1.05}, {"member": "n = 2", "r²SCAN+rVV10": -0.5, "r²SCAN": -0.5, "PBEsol": -0.46, "LDA": -0.46}], "agreement": {"margin": 0.05, "all methods": {"on_each_member's_sign": {"agree": 2, "disagree": 0}, "on_each_pair's_order": {"agree": 1, "disagree": 0}}, "r²SCAN against r²SCAN+rVV10": {"on_each_member's_sign": {"agree": 2, "disagree": 0}, "on_each_pair's_order": {"agree": 1, "disagree": 0}, "mean_difference": 0.005, "mean_absolute_difference_as_percent_of_the_mean_size": 0.7, "mean_absolute_difference_in_changes_between_members_as_percent_of_their_mean_size": 2.2}, "PBEsol against r²SCAN+rVV10": {"on_each_member's_sign": {"agree": 2, "disagree": 0}, "on_each_pair's_order": {"agree": 1, "disagree": 0}, "mean_difference": 0.005, "mean_absolute_difference_as_percent_of_the_mean_size": 4.8, "mean_absolute_difference_in_changes_between_members_as_percent_of_their_mean_size": 15.2}, "LDA against r²SCAN+rVV10": {"on_each_member's_sign": {"agree": 2, "disagree": 0}, "on_each_pair's_order": {"agree": 1, "disagree": 0}, "mean_difference": -0.025, "mean_absolute_difference_as_percent_of_the_mean_size": 8.9, "mean_absolute_difference_in_changes_between_members_as_percent_of_their_mean_size": 28.3}}}, {"quantity": "the polar shift in the film's middle, as a percentage of the crystal's", "methods_and_checks": ["Single points, in VASP unless another code is named, on r²SCAN+rVV10 structures that the learned potential PET-MAD searched, at 0 K with static nuclei. One-shot HSE06 is HSE06's energy and levels on r²SCAN+rVV10's orbitals, without self-consistency. It hasn't been checked against measurements. A search with twice the effort, from another seed, found a lower form, by over 0.02 J/m², in 3 of 34 films with an ending or moved ions that keep their phase. The largest gain was 0.09 J/m², or 8% of their mean surface energy. The records give the forms so found, but a film with no such start may have missed as much. With hydrogen on the faces, the levels depend on which of several nearly tied arrangements is lowest. In 33 of our first 94 watered films with several forms, those within 0.1 eV of each other differed by over 0.5 eV in the vacuum's step, and by up to 1.9 eV, or 30% of an ionisation energy."], "members": [{"member": "n = 1", "r²SCAN+rVV10": 110.0}, {"member": "n = 2", "r²SCAN+rVV10": 108.0}, {"member": "n = 3", "note": "Some of its molecules are on no cation, and its levels depend on how those are turned, so they aren't compared.", "r²SCAN+rVV10": 109.0}, {"member": "n = 4", "note": "Some of its molecules are on no cation, and its levels depend on how those are turned, so they aren't compared.", "r²SCAN+rVV10": 109.0}]}]}